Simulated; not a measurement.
{"formula": "YRhAl11", "space_group": "C2/m", "property": "relaxed structure and formation energy", "method": {"name": "r²SCAN", "program": "dft", "known_error": "On alloys and other crystals with few anions or none in our tests, it missed measured formation enthalpies by 0.05 eV per atom and volumes by 1.5% on average. Its competing phases and elements may have used any of our builds. Put on one zero, their energies agreed within 0.13 meV per atom in nine of ten, but about one magnetic run in fifty ended in another state."}, "notes": ["A learned potential took the relaxation's first steps, and DFT finished it. No distortion of lower symmetry was looked for, except any that an order of spins or orbitals brings, so the crystal may be unstable against one.", "The hull is built from a list of measured and predicted phases of these elements, in the same method. Most of those were relaxed by a learned potential and then loosely by DFT, which in a few left the potential's cell as it was.", "In our tests the cohesive energies of 22 transition metals missed by 0.4 eV per atom on average, and a compound carries its elements' errors in proportion.", "The states at the Fermi level are averaged over about 0.1 eV.", "A label such as Al1 counts that element's sites, in the structure's order.", "The formation energy is relative to hcp Y (ferromagnetic in r²SCAN, unlike the real metal; the moments lower that metal by about 40 meV per Y atom), fcc Rh and fcc Al.", "Our list of phases has no other structure of this formula, so none was compared."], "structure": {"cell": {"a": 5.154, "b": 12.585, "c": 7.116, "beta": 110.2}, "sites": [["Y", "2a", 0, 0, 0], ["Rh", "2d", 0, 0.5, 0.5], ["Al", "2c", 0, 0, 0.5], ["Al", "4e", 0.25, 0.25, 0], ["Al", "8j", 0.1085, 0.3912, 0.2257], ["Al", "8j", 0.1814, 0.1749, 0.3576]], "relaxed_in": "r²SCAN", "before_relaxation": {"source": "a calculated one from the Alexandria database", "space_group": "C2/m", "cell": {"a": 5.169, "b": 12.658, "c": 7.18, "beta": 108.76}, "sites": [["Y", "2a", 0, 0, 0], ["Rh", "2d", 0, 0.5, 0.5], ["Al", "2c", 0, 0, 0.5], ["Al", "4e", 0.25, 0.25, 0], ["Al", "8j", 0.109, 0.3916, 0.2253], ["Al", "8j", 0.1808, 0.1753, 0.358]]}}, "values": {"formation_energy_eV_per_atom": -0.308, "energy_above_hull_meV_per_atom": 68, "cohesive_energy_eV_per_atom": 4.08, "band_gap_eV": 0.0, "states_at_fermi_level_per_eV_per_atom": 0.39, "unenhanced_sommerfeld_coefficient_mJ_per_K2_per_mol_of_atoms": 0.92, "density_g_per_cm3": 3.75, "volume_Å3_per_atom": 16.66, "magnetic_order": "none", "dimensions_of_bonding": 3, "is_polar": false, "nearest_neighbours_Å": {"Al–Al": 2.58, "Rh–Al": 2.58, "Y–Al": 3.25}, "neighbours": {"Y": "18 Al at 3.25 to 3.56 Å and 2 Rh at 3.60 Å", "Rh": "10 Al (2 at 2.58, 4 at 2.60 and 4 at 2.72 Å) and 2 Y at 3.60 Å [icosahedron]", "Al1": "2 Rh at 2.58 Å, 8 Al (4 at 2.65 and 4 at 2.72 Å) and 2 Y at 3.56 Å [icosahedron]", "Al2": "10 Al at 2.58 to 2.90 Å and 2 Y at 3.40 Å [icosahedron]", "Al3": "1 Rh at 2.60 Å, 9 Al at 2.65 to 3.02 Å and 2 Y at 3.28 and 3.29 Å [distorted icosahedron]", "Al4": "12 Al at 2.68 to 3.21 Å, 1 Rh at 2.72 Å and 1 Y at 3.25 Å"}, "lowest_mixture_of_other_formulas": [{"formula": "YRh2Al10", "space_group": "Cmcm", "share_of_atoms": 0.5, "formation_energy_eV_per_atom": -0.609, "structure_is_from": "Alexandria"}, {"formula": "Al", "share_of_atoms": 0.346}, {"formula": "YAl3", "space_group": "P6_3/mmc", "share_of_atoms": 0.154, "formation_energy_eV_per_atom": -0.468, "structure_is_from": "the Materials Project"}], "energy_above_that_mixture_meV_per_atom": 68}, "notes_on_the_results": {"notes": ["No moments survive from a start with parallel spins."]}, "run_times": {"relaxation_and_ground_state": ["The learned potential PET-MAD, first guess at the structure, which DFT may not use (13 atoms): 12 s on 4 vCPUs (Intel Xeon).", "r²SCAN single point, 2 runs (13 atoms): 9 s (48 k-points, spin-polarised) and 11 s (160 k-points, light settings) on 4 vCPUs (AMD EPYC).", "r²SCAN single point, 2 runs (13 atoms): 12 s (160 k-points, spin-polarised, light settings) and 13 s (450 k-points) on 16 vCPUs (AMD EPYC).", "r²SCAN relaxation, 2 runs (13 atoms): 10 s (192 k-points, 6 steps) and 14 s (450 k-points, 7 steps) on 16 vCPUs (AMD EPYC).", "r²SCAN single point with band energies (13 atoms, 240 k-points, bands at 330 k-points): 11 s on 16 vCPUs (AMD EPYC).", "Together these used 18 vCPU-minutes."]}}